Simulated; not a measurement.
{"formula": "Ca2NiPtZn", "space_group": "Imm2", "property": "Bader charges", "method": {"name": "r²SCAN, with Bader's analysis of the density", "program": "our DFT code", "known_error": "In our tests on over 100 crystals, our DFT code's and VASP's mean charges of an element differed by 0.01 e in the median, and by about 0.3 e at most, in perchlorates, where our DFT code's match a calculation with all the electrons."}, "notes": ["A Bader charge is not an oxidation state: in a salt it's usually smaller, and in an alloy it also counts how the atoms share the space.", "Our own script averages the atoms' charges, and gives any maximum of the density on a bond between two like atoms of a non-metal or metalloid to those atoms.", "Electrons between the atoms, as in an electride, count as an atom's unless the density has a maximum there.", "The values leave out spin–orbit coupling."], "values": {"mean_charges_e": {"Ca": 1.33, "Ni": -0.76, "Pt": -1.66, "Zn": -0.23}, "mean_basin_volumes_Å3": {"Ca": 14.1, "Ni": 20.9, "Pt": 30.2, "Zn": 20.1}}, "structure": {"cell": {"a": 4.185, "b": 8.746, "c": 5.434}, "sites": [["Ca", "4d", 0, 0.3019, 0], ["Ni", "2a", 0, 0, 0.2512], ["Pt", "2a", 0, 0, 0.7301], ["Zn", "2b", 0, 0.5, 0.5116]], "relaxed_in": "r²SCAN", "starting_structure": "a calculated one from the Open Quantum Materials Database"}, "ground_state": {"method": "r²SCAN", "program": "our DFT code", "energy_above_hull_meV_per_atom": 6, "magnetic_order": "none"}, "run_times": {"this_property": ["Our DFT code, r²SCAN single point with Bader charges (5 atoms, 864 k-points): 30 s on 4 vCPUs (AMD EPYC)."]}}